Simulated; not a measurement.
{"reaction": "Mo(OEt)5 → Mo(OEt)4 + OEt", "what": "Loss of OEt from pentaethoxomolybdenum as a radical, in the gas", "ligands": {"OEt": "ethoxo"}, "about": "Each species is calculated as one uncharged molecule in vacuum, in its lowest form found, whatever its form in a real solid, liquid or vapour. Molecules are chosen to fill series, and some have never been made.", "series": ["Loss of OEt from M(OEt)5 as a radical, in the gas", "Loss of X from MoX5 as a radical, in the gas", "Loss of OEt from Mo(OEt)ₙ as a radical, in the gas"], "method": {"program": "The DFT code, in Gaussian basis sets, with all electrons and scalar relativity (X2C).", "structures": "Shapes, conformers and spins were searched with the learned potential OrbMol-v2. The lowest few of each spin were then relaxed in PBE0-D3(BJ), which also gave the harmonic vibrations. That used x2c-TZVPPall on C and H, and the energies' basis on other atoms.", "energies": "Single points on those structures, each with a search for lower electronic states, in x2c-TZVPPall (quadruple zeta from K on) with added diffuse functions, and with no counterpoise correction. Open shells are unrestricted, and so is a singlet where that lowers it. Each species has the spin that is lowest in ωB97M-V, which is the main method. ωB97M(2) is a double hybrid. Its second-order term can fail badly for a partly filled d shell, above all in the first row.", "thermal_terms": "An ideal gas at 1 bar, of rigid rotors with PBE0-D3(BJ)'s unscaled harmonic vibrations. The entropy of modes under about 100 cm⁻¹ is damped by Grimme's formula. Only one conformer counts, so entropies and free energies of floppy molecules are rough. All the methods share these terms, and the spin–orbit shift.", "charges_and_bond_orders": "Intrinsic charges and spin populations come from the DFT code's own form of intrinsic atomic orbitals, and bond orders are Wiberg–Mayer indices in similar orbitals.", "spin_orbit_coupling": "Its shift is that of self-consistent two-component PBE0, in a triple-zeta basis with spin–orbit core potentials on heavy atoms. A light degenerate radical has its first-order lowering instead, and a free F, Cl or Br atom has its hydride's shift plus that lowering (an atom's from the DFT code's built-in PBE atom)."}, "check_against_measurements": "This reaction counts as unchecked, as the check had too few cases like it. On 30 measured transition metals' bond enthalpies (nearly all to F, Cl or methyl, and none of them to Zr or Hf), ωB97M-V is off by a mean of 18 kJ/mol (4.8%), and passes the marks that were set beforehand.", "check_of_the_search": "Of 139 random reactions that were searched again, with 2.5 times the effort and other random starts, 0 of 263 species and 2 of 32 saddles came out over 4 kJ/mol lower. The largest fall in a barrier was 41 kJ/mol (13%). The reaction enthalpies moved by a mean of 0.1 kJ/mol (0.04%). That leaves out 1 whose repeat hadn't ended.", "products_less_reactants": {"enthalpy_at_298_K_kJ_per_mol": {"ωB97M-V": 290.6, "PBE0-D3(BJ)": 288.1, "r²SCAN-D4": 311.5, "ωB97M(2)": 320.8}, "agreement": "The 4 values agree on its sign. They span 33 kJ/mol, or 11% of ωB97M-V's.", "its_parts_kJ_per_mol": {"ωB97M-V electronic energy": 306.8, "spin–orbit shift": -0.2, "PBE0-D3(BJ) zero-point energy": -19.7, "heating to 298 K": 3.6}, "PBE0-D3(BJ)_entropy_at_298_K_J_per_mol_K": 212, "ωB97M-V_Gibbs_energy_at_1_bar_kJ_per_mol": {"298 K": 227, "500 K": 183, "700 K": 139}, "D3(BJ)_dispersion's_part_of_PBE0's_value_kJ_per_mol": 17.3}, "the_broken_bond_in_PBE0-D3(BJ)": {"ligand": "OEt", "distances_Å": {"Mo–O": 1.926}, "bond_order": 0.8, "relaxed_force_constant_N_per_m": 304, "ligand's_intrinsic_charge_e": -0.4, "ligand's_Bader_charge_e": -0.55, "electronic_energy_to_part_the_unrelaxed_fragments_kJ_per_mol": 359, "their_relaxation_afterwards_kJ_per_mol": {"the rest": -47, "the ligand": -7}}, "ceilings_on_the_rate": {"method": "A rough ceiling, as no path was searched: the equilibrium constant, times the rate at which the two products would rejoin if every collision of hard spheres 5 Å across did so, and at most kT/h. A barrier to rejoining, a change of spin or the need to line up makes the real rate lower, perhaps by powers of ten. It's the forward rate alone, in the high-pressure limit, so a small molecule at a reactor's pressure can be far slower, and a surface far faster. The rates aren't checked against measurements, and an error of 10 kJ/mol changes one 8-fold at 300 °C. The methods share their entropies, whose error can be tenfold too, and isn't in the spread.", "200 °C": {"log10_of_the_rate_per_s": {"ωB97M-V": -11.1, "PBE0-D3(BJ)": -10.8, "r²SCAN-D4": -13.4, "ωB97M(2)": -14.4}, "spread_across_methods_in_powers_of_ten": 3.6, "in_ωB97M-V": {"set_by": "the products' parting", "ΔH_kJ_per_mol": 290, "log10_of_the_prefactor_of_exp(−ΔH/RT)_per_s": 20.9}}, "300 °C": {"log10_of_the_rate_per_s": {"ωB97M-V": -5.5, "PBE0-D3(BJ)": -5.2, "r²SCAN-D4": -7.4, "ωB97M(2)": -8.2}, "spread_across_methods_in_powers_of_ten": 3.0, "in_ωB97M-V": {"set_by": "the products' parting", "ΔH_kJ_per_mol": 289, "log10_of_the_prefactor_of_exp(−ΔH/RT)_per_s": 20.9}}, "400 °C": {"log10_of_the_rate_per_s": {"ωB97M-V": -1.5, "PBE0-D3(BJ)": -1.3, "r²SCAN-D4": -3.2, "ωB97M(2)": -3.9}, "spread_across_methods_in_powers_of_ten": 2.5, "in_ωB97M-V": {"set_by": "the products' parting", "ΔH_kJ_per_mol": 288, "log10_of_the_prefactor_of_exp(−ΔH/RT)_per_s": 20.8}}}, "species": [{"species": "Mo(OEt)5", "name": "pentaethoxomolybdenum", "formula": "C10H25MoO5", "spin": "doublet", "⟨S²⟩_in_ωB97M-V": 0.754, "starts_relaxed": {"by the learned potential": 60, "by DFT, until clearly higher": 2}, "in_PBE0-D3(BJ)": {"bonds_to_the_centre": [{"ligand": "OEt", "count": 2, "distances_Å": {"Mo–O": 1.88}, "bond_order": 0.9, "relaxed_force_constant_N_per_m": 349, "ligand's_intrinsic_charge_e": -0.34}, {"ligand": "OEt", "count": 1, "distances_Å": {"Mo–O": 1.926}, "bond_order": 0.8, "relaxed_force_constant_N_per_m": 304, "ligand's_intrinsic_charge_e": -0.4}, {"ligand": "OEt", "count": 1, "distances_Å": {"Mo–O": 1.845}, "bond_order": 0.95, "relaxed_force_constant_N_per_m": 385, "ligand's_intrinsic_charge_e": -0.29}, {"ligand": "OEt", "count": 1, "distances_Å": {"Mo–O": 1.916}, "bond_order": 0.82, "relaxed_force_constant_N_per_m": 322, "ligand's_intrinsic_charge_e": -0.38}], "angles_degrees": {"O–Mo–O": [86, 87, 88, 94, 97, 117, 120, 123, 169]}, "centre's_charge_e": {"intrinsic": 1.74, "Bader": 2.59}, "centre's_intrinsic_spin_population": 0.91, "dipole_moment_D": 1.31, "highest_filled_level_eV": -5.5, "orbital_gap_eV": 3.5, "zero_point_energy_kJ_per_mol": 925.9, "entropy_at_298_K_J_per_mol_K": 672, "strongest_harmonic_infrared_bands_[cm⁻¹,km/mol]": [[580, 306], [1092, 664], [1121, 245], [1128, 240], [3127, 182]], "atoms_Å": "Mo 0.000 0.000 0.000; C -3.507 -1.308 -0.780; C -2.211 -1.298 -1.556; O -1.430 -0.173 -1.208; H -4.130 -2.150 -1.091; H -3.309 -1.405 0.289; H -4.065 -0.385 -0.947; H -1.648 -2.216 -1.372; H -2.408 -1.221 -2.630; C -1.305 -3.045 2.071; C 0.034 -2.633 1.498; O -0.131 -1.895 0.316; H -1.877 -3.622 1.341; H -1.882 -2.161 2.347; H -1.168 -3.658 2.964; H 0.626 -3.524 1.257; H 0.591 -2.052 2.241; C 0.957 1.986 2.953; C -0.393 1.406 2.602; O -0.259 0.213 1.852; H 1.563 1.256 3.494; H 1.488 2.281 2.046; H 0.838 2.870 3.583; H -0.983 2.133 2.039; H -0.946 1.139 3.508; C 2.070 -1.383 -2.621; C 2.461 -1.158 -1.180; O 1.738 -0.082 -0.613; H 1.016 -1.660 -2.692; H 2.233 -0.480 -3.212; H 2.665 -2.191 -3.051; H 2.275 -2.058 -0.587; H 3.521 -0.901 -1.099; C 0.277 2.708 -2.408; C -0.718 2.638 -1.269; O -0.224 1.893 -0.189; H -0.110 3.338 -3.213; H 1.226 3.126 -2.067; H 0.468 1.713 -2.815; H -1.652 2.183 -1.621; H -0.950 3.646 -0.908"}}, {"species": "Mo(OEt)4", "name": "tetraethoxomolybdenum", "formula": "C8H20MoO4", "spin": "triplet", "⟨S²⟩_in_ωB97M-V": 2.007, "spins_tried": ["singlet", "triplet"], "electronic_energies_of_other_low_spins_over_this_one_kJ_per_mol": {"broken-symmetry singlet (a mixture of spins, with ⟨S²⟩ = 0.17 in ωB97M-V)": {"ωB97M-V": 20.6, "PBE0-D3(BJ)": 28.7, "r²SCAN-D4": 28.6, "ωB97M(2)": 12.1}}, "starts_relaxed": {"by the learned potential": 122, "by DFT, until clearly higher": 5}, "in_PBE0-D3(BJ)": {"bonds_to_the_centre": [{"ligand": "OEt", "count": 1, "distances_Å": {"Mo–O": 1.939}, "bond_order": 0.84, "relaxed_force_constant_N_per_m": 318, "ligand's_intrinsic_charge_e": -0.43}, {"ligand": "OEt", "count": 3, "distances_Å": {"Mo–O": 1.881}, "bond_order": 0.9, "relaxed_force_constant_N_per_m": 367, "ligand's_intrinsic_charge_e": -0.38}], "angles_degrees": {"O–Mo–O": [92, 103, 104, 115, 118]}, "centre's_charge_e": {"intrinsic": 1.56, "Bader": 2.23}, "centre's_intrinsic_spin_population": 1.79, "dipole_moment_D": 1.83, "highest_filled_level_eV": -5.1, "orbital_gap_eV": 4.07, "zero_point_energy_kJ_per_mol": 737.0, "entropy_at_298_K_J_per_mol_K": 605, "strongest_harmonic_infrared_bands_[cm⁻¹,km/mol]": [[599, 186], [921, 196], [1089, 474], [1120, 219], [3128, 197]], "atoms_Å": "Mo 0.000 0.000 0.000; C 3.176 2.238 1.443; C 2.655 0.919 0.916; O 1.572 1.134 0.054; H 4.048 2.081 2.081; H 3.465 2.885 0.614; H 2.408 2.751 2.024; H 3.456 0.392 0.379; H 2.370 0.272 1.761; C 2.647 -1.738 -1.738; C 1.990 -2.218 -0.464; O 0.675 -1.723 -0.334; H 3.648 -2.165 -1.838; H 2.736 -0.649 -1.735; H 2.057 -2.034 -2.607; H 1.922 -3.311 -0.458; H 2.588 -1.928 0.408; C 0.379 1.523 -3.502; C -0.195 2.024 -2.198; O -0.731 0.958 -1.439; H 0.745 2.358 -4.104; H -0.378 0.987 -4.078; H 1.214 0.845 -3.317; H 0.575 2.538 -1.614; H -1.011 2.731 -2.385; C -0.771 2.538 2.488; C -0.411 1.098 2.771; O -0.768 0.252 1.699; H -1.839 2.633 2.289; H -0.520 3.171 3.342; H -0.222 2.904 1.617; H -0.944 0.736 3.656; H 0.662 1.008 2.981"}}, {"species": "OEt", "name": "ethoxyl radical", "formula": "C2H5O", "smiles": "CC[O]", "spin": "doublet", "⟨S²⟩_in_ωB97M-V": 0.754}], "run_times": ["search over shapes, conformers and spins, with the learned potential OrbMol-v2, 3 runs (8 to 41 atoms): 22 to 1,341 s each on 4 vCPUs (AMD EPYC).", "PBE0-D3(BJ) relaxations and vibrations, in the DFT code, 2 runs (33 to 41 atoms): 1,821 to 2,056 s each on 16 vCPUs (AMD EPYC).", "single points in four functionals, with PBE0's charges and bond orders, in the DFT code, 3 runs (33 to 41 atoms): 232 to 550 s each on 16 vCPUs (AMD EPYC).", "PBE0-D3(BJ) relaxations and vibrations, in the DFT code (8 atoms): 45 s on 4 vCPUs (AMD EPYC).", "single points in four functionals, with PBE0's charges and bond orders, in the DFT code (8 atoms): 31 s on 4 vCPUs (AMD EPYC).", "PBE0 single points without and with spin–orbit coupling, in the DFT code, 2 runs (33 to 41 atoms): 160 to 319 s each on 16 vCPUs (AMD EPYC).", "PBE0 single points without and with spin–orbit coupling, in the DFT code (8 atoms): 19 s on 4 vCPUs (AMD EPYC).", "PBE0-D3(BJ) single points of the two unrelaxed fragments, in the DFT code (33 atoms): 35 s on 16 vCPUs (AMD EPYC)."]}